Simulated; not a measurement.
{"formula": "GdV2O4", "space_group": "C2", "property": "electric field gradients and quadrupole couplings", "method": {"name": "r²SCAN+U (U = 1 eV on V)", "program": "dft", "known_error": "In our tests on 74 crystals, none a known magnet or with a U, 83 quadrupole couplings lay typically 10% from the measured ones, but small ones can be far off, and in four salts with nearly degenerate d orbitals Fe's Mössbauer splittings were mostly 1.6 to 3 times too large."}, "notes": ["The gradients are for atoms at rest. Vzz is the tensor's principal value of largest size. A coupling is the size of eQVzz/h, for the isotope's tabulated quadrupole moment Q (Stone, IAEA, INDC(NDS)-0833, 2021). A site's number counts its element's sites in the structure's order.", "Spin–orbit coupling is left out, which can move the gradients at and beside Gd. In our tests it moved some heavy elements' by next to nothing, and Bi's in Bi₂Se₃ by over half.", "The gradient at Gd1 and Gd2 is less sure than the known error says: in our tests on three metals, Gd's was 0.4 to 1.6 times the measured one.", "The gradients are those of the magnetic state, whose order, uneven filling of the orbitals or slight distortion can give a site a gradient or an asymmetry that the structure's symmetry forbids. Where it makes a site's atoms differ, the largest is given. An NQR line leaves out the hyperfine field of that order, which would split it.", "The remaining notes are on the crystal's structure and ground state.", "In our tests on oxides, the gap in r²SCAN with a U missed measured ones by 0.5 eV on average, and was about as often too wide as too narrow.", "r²SCAN+U can choose the wrong magnetic order, or give one to a crystal that really has none.", "With a U, an order of the d orbitals can distort a crystal far more than it really does."], "caution": "The crystal's structure or ground state is in some doubt; see the notes after the results.", "structure": {"cell": {"a": 9.51, "b": 6.943, "c": 6.81, "beta": 134.21}, "sites": [["Gd", "2a", 0, 0, 0], ["Gd", "2b", 0, 0.2473, 0.5], ["V", "4c", 0.0063, 0.6254, 0.7544], ["V", "4c", 0.2478, 0.8696, 0.7538], ["O", "4c", 0.0019, 0.3365, 0.1851], ["O", "4c", 0.0021, 0.9128, 0.3186], ["O", "4c", 0.1827, 0.5818, 0.681], ["O", "4c", 0.1831, 0.6585, 0.1854]], "relaxed_in": "r²SCAN+U (U = 1 eV on V)", "starting_structure": "a calculated one from the Open Quantum Materials Database"}, "values": {"sites": {"Gd1": {"Vzz_1e21_V_per_m2": 28.5, "asymmetry": 0.26, "isotope": "155Gd", "quadrupole_coupling_size_MHz": 876, "highest_NQR_line_MHz": 443}, "Gd2": {"Vzz_1e21_V_per_m2": 26.2, "asymmetry": 0.02, "isotope": "155Gd", "quadrupole_coupling_size_MHz": 805, "highest_NQR_line_MHz": 403}, "V1": {"Vzz_1e21_V_per_m2": 4.63, "asymmetry": 0.79, "Vzz_axis": "at 85° to its shortest bond (to O)", "isotope": "51V", "quadrupole_coupling_size_MHz": 5.82, "highest_NQR_line_MHz": 1.16}, "V2": {"Vzz_1e21_V_per_m2": 4.54, "asymmetry": 0.75, "Vzz_axis": "at 85° to its shortest bond (to O)", "isotope": "51V", "quadrupole_coupling_size_MHz": 5.71, "highest_NQR_line_MHz": 1.15}, "O1": {"Vzz_1e21_V_per_m2": -4.25, "asymmetry": 0.23, "isotope": "17O", "quadrupole_coupling_size_MHz": 2.63, "highest_NQR_line_MHz": 0.781}, "O2": {"Vzz_1e21_V_per_m2": -4.15, "asymmetry": 0.26, "isotope": "17O", "quadrupole_coupling_size_MHz": 2.57, "highest_NQR_line_MHz": 0.761}, "O3": {"Vzz_1e21_V_per_m2": -4.13, "asymmetry": 0.27, "isotope": "17O", "quadrupole_coupling_size_MHz": 2.56, "highest_NQR_line_MHz": 0.756}, "O4": {"Vzz_1e21_V_per_m2": -4.18, "asymmetry": 0.25, "isotope": "17O", "quadrupole_coupling_size_MHz": 2.59, "highest_NQR_line_MHz": 0.766}}}, "ground_state": {"method": "r²SCAN+U", "program": "dft", "energy_above_hull_meV_per_atom": 54, "magnetic_order": "antiferromagnetic"}, "notes_on_the_results": {"notes": ["By Löwdin's projections, V1's d orbitals hold 3.44 electrons, and dxy + dx²−y² − (dxz + dyz)/2 − dz² is +0.07, with z along the axis of Vzz; V2's d orbitals hold 3.46 electrons, and dxy + dx²−y² − (dxz + dyz)/2 − dz² is +0.05, with z along the axis of Vzz. These counts move charge from anions to cations, so they compare only between sites with like neighbours, and to about 0.03 electron. A positive imbalance makes Vzz more positive, but uneven p orbitals, which aren't counted, often outweigh it.", "The remaining notes are on the crystal's structure and ground state.", "The crystal's structure is within 0.1 Å of space group Fddd.", "The crystal's relaxation began in space group I4_1/amd with 14 atoms in the primitive cell, and didn't keep that symmetry.", "Against the structure on which the magnetic orders were first compared, the lowest one's relaxation strains the crystal by up to 3.4% and shifts atoms by up to 0.05 Å.", "The electrons with a U may settle in several states, and this is the lowest that a search found in this cell."]}, "run_times": {"this_property": ["r²SCAN+U single point with electric field gradients (28 atoms, 140 k-points, spin-polarised): 3.4 min on 16 vCPUs (AMD EPYC).", "r²SCAN+U single point (28 atoms, 140 k-points, spin-polarised): 3.8 min on 16 vCPUs (AMD EPYC).", "Together these used 1.9 vCPU-hours."]}}